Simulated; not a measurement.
{"formula": "MgTe", "space_group": "P6_3/mmc", "property": "electric field gradients and quadrupole couplings", "method": {"name": "r²SCAN+rVV10", "program": "dft", "known_error": "In our tests on 74 crystals, 83 quadrupole couplings of various elements lay typically 10% from the measured ones, and within 25% four times in five, though small ones can be far off."}, "notes": ["The gradients are for atoms at rest. Vzz is the tensor's principal value of largest size. A coupling is the size of eQVzz/h, for the isotope's tabulated quadrupole moment Q (Stone, IAEA, INDC(NDS)-0833, 2021).", "Spin–orbit coupling is left out, which can move the gradients at and beside Te. In our tests it moved some heavy elements' by next to nothing, and Bi's in Bi₂Se₃ by over half.", "The remaining notes are on the crystal's structure and ground state.", "The gap in r²SCAN+rVV10 is typically 20 to 30% too narrow, by our tests.", "With spin–orbit coupling a gap in r²SCAN+rVV10 is usually too narrow, so it needn't be nearer the real one than the gap without."], "caution": "The crystal's structure or ground state is in some doubt; see the notes after the results.", "structure": {"cell": {"a": 4.192, "c": 6.837}, "sites": [["Mg", "2a", 0, 0, 0], ["Te", "2c", "1/3", "2/3", 0.25]], "relaxed_in": "r²SCAN+rVV10", "starting_structure": "a calculated one from the Open Quantum Materials Database"}, "values": {"sites": {"Mg": {"Vzz_1e21_V_per_m2": -0.134, "asymmetry": 0.0, "Vzz_axis": "along c", "isotope": "25Mg", "quadrupole_coupling_size_MHz": 0.647, "highest_NQR_line_MHz": 0.194}, "Te": {"Vzz_1e21_V_per_m2": -0.75, "asymmetry": 0.0}}}, "ground_state": {"method": "r²SCAN+rVV10", "program": "dft", "energy_above_hull_meV_per_atom": 23, "magnetic_order": "none"}, "notes_on_the_results": {"notes": ["The remaining notes are on the crystal's structure and ground state.", "The crystal lies 23 meV per atom above another structure of this formula, a measured one (COD 1538744) in space group P6_3mc."]}, "run_times": {"this_property": ["r²SCAN+rVV10 single point with electric field gradients (4 atoms, 486 k-points): 5 s on 4 vCPUs (AMD EPYC)."]}}